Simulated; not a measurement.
{"formula": "Pd5PtIn2", "space_group": "Pbam", "property": "Bader charges", "method": {"name": "r²SCAN, with Bader's analysis of the density", "program": "our DFT code", "known_error": "In our tests on over 100 crystals, our DFT code's and VASP's mean charges of an element differed by 0.01 e in the median, and by about 0.3 e at most, in perchlorates, where our DFT code's match a calculation with all the electrons."}, "notes": ["A Bader charge is not an oxidation state: in a salt it's usually smaller, and in an alloy it also counts how the atoms share the space.", "Our own script averages the atoms' charges, and gives any maximum of the density on a bond between two like atoms of a non-metal or metalloid to those atoms.", "Electrons between the atoms, as in an electride, count as an atom's unless the density has a maximum there.", "The values leave out spin–orbit coupling."], "structure": {"cell": {"a": 5.649, "b": 11.304, "c": 4.013}, "sites": [["Pd", "2a", 0, 0, 0], ["Pd", "4g", 0.0057, 0.2507, 0], ["Pd", "4h", 0.2459, 0.6249, 0.5], ["Pt", "2c", 0, 0.5, 0], ["In", "4h", 0.2447, 0.8745, 0.5]], "relaxed_in": "r²SCAN", "starting_structure": "a calculated one from the Alexandria database"}, "values": {"mean_charges_e": {"Pd": -0.25, "Pt": -0.57, "In": 0.91}, "mean_basin_volumes_Å3": {"Pd": 16.2, "Pt": 18.6, "In": 14.2}}, "ground_state": {"method": "r²SCAN", "program": "our DFT code", "energy_above_hull_meV_per_atom": 23, "magnetic_order": "none"}, "run_times": {"this_property": ["Our DFT code, r²SCAN single point with Bader charges (16 atoms, 378 k-points): 34 s on 16 vCPUs (Intel Xeon)."]}}